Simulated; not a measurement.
{"formula": "ZnIn2O4", "space_group": "Pnma", "property": "lattice thermal conductivity", "of": {"temperature_K": 300}, "method": {"name": "the phonons' Boltzmann equation with three-phonon, four-phonon and isotope scattering, and wave-like tunnelling between branches, on forces from r²SCAN", "program": "The DFT code, phono3py 4.13 and FourPhonon 1.3, with our own scripts for the force constants", "known_error": "In our test of r²SCAN near 300 K on 44 crystals that are bonded in three dimensions, it lay typically 13% above single crystals' measured values and 50% above polycrystals', and one in ten was off by a factor of 2."}, "notes": ["The crystal is taken as perfectly ordered, and any mixing of its elements on one kind of site, as in a solid solution, would usually lower the conductivity, and greatly if their masses differ widely.", "The conductivity is a mean over directions, for the perfect lattice as it is at 0 K, whether or not that survives to this temperature.", "The force constants were fitted to the forces in 50 randomly displaced supercells, with Born charges found by perturbation theory with r²SCAN.", "The strongest bonds set the cubic forces' share, which says little of a loosely held atom.", "The carriers' medians are weighted by the heat that each mode carries, and that of the free path needn't be the product of the other two. These medians follow whichever modes still carry the heat, so more scattering can raise them.", "The carriers' speed along a direction is only its part that way, and the figures that name no direction are of the mean.", "Branches are counted from the lowest at each wavevector.", "The phonons' mesh has 325 wavevectors, and a listed mode's share of the heat is that of all its equivalent wavevectors together. The modes nearest Γ also stand for the longer waves that the mesh misses, so their shares, and those of the lowest frequencies, depend on the mesh.", "Tunnelling between branches is in the conductivity, and is left out of the shares of the heat and of the medians.", "An element's sites are numbered in the order in which the structure lists them.", "Wavevectors q are in the reciprocal axes of the conventional cell.", "The remaining notes are on the crystal's structure and ground state.", "The gap of an oxide of Zn, Cd, In or tetravalent Sn in r²SCAN is often half the real one."], "caution": "The crystal's structure or ground state is in some doubt; see the notes after the results.", "values": {"conductivity_W_per_m_K": 6.1, "conductivity_by_axis_W_per_m_K": {"a": 5.5, "b": 9.3, "c": 3.5}, "isotopically_pure_conductivity_W_per_m_K": 6.2, "conductivity_in_100_nm_grains_W_per_m_K": 4.3, "conductivity_by_axis_within_one_100_nm_grain_W_per_m_K": {"a": 3.5, "b": 6.9, "c": 2.5}, "frequency_below_which_heat_is_carried_in_100_nm_grains_cm-1": {"50%": 78, "90%": 192}, "percent_of_heat_by_the_lowest_three_branches_in_100_nm_grains": 38, "lattice_thermal_diffusivity_mm2_per_s": 2.4, "isochoric_heat_capacity_MJ_per_m3_K": 2.58, "heat_carriers": {"median_free_path_nm": 28, "median_speed_km_per_s": 2.5, "median_lifetime_ps": 11, "percent_of_heat_capacity_that_carries_half_the_heat": 1.3}, "heat_carriers_along_the_best_direction": {"median_speed_km_per_s": 2.0, "median_lifetime_ps": 8.6, "percent_of_heat_capacity_that_carries_half_the_heat": 1.5}, "heat_carriers_along_the_worst_direction": {"median_speed_km_per_s": 1.7, "median_lifetime_ps": 13, "percent_of_heat_capacity_that_carries_half_the_heat": 0.42}, "frequency_below_which_heat_is_carried_cm-1": {"50%": 57, "90%": 162}, "percent_of_heat_by_frequency_cm-1": {"0 to 25": 13, "25 to 50": 30, "50 to 75": 20, "75 to 100": 10, "100 to 125": 10, "125 to 150": 6, "150 to 175": 4, "175 to 200": 2, "200 to 225": 1, "225 to 250": 1, "over 250": 4}, "percent_of_heat_by_branch": {"1": 17, "2": 22, "3": 14, "4": 5, "5": 3, "6": 3, "7 to 84": 36}, "modes_that_carry_the_most_heat": [{"branch": 3, "at": "q = (1/5, 0, 0)", "equivalent_wavevectors": 2, "frequency_cm-1": 39, "speed_km_per_s": 5.6, "lifetime_ps": 46, "percent_of_heat": 3.1}, {"branch": 2, "at": "q = (1/5, 1/13, 0)", "equivalent_wavevectors": 4, "frequency_cm-1": 33, "speed_km_per_s": 3.2, "lifetime_ps": 69, "percent_of_heat": 3.0}, {"branch": 2, "at": "q = (0, 1/13, 0)", "equivalent_wavevectors": 2, "frequency_cm-1": 20, "speed_km_per_s": 2.8, "lifetime_ps": 130, "percent_of_heat": 2.9}, {"branch": 3, "at": "q = (0, 1/13, 0)", "equivalent_wavevectors": 2, "frequency_cm-1": 44, "speed_km_per_s": 5.0, "lifetime_ps": 37, "percent_of_heat": 2.5}, {"branch": 1, "at": "q = (1/5, 0, 0)", "equivalent_wavevectors": 2, "frequency_cm-1": 16, "speed_km_per_s": 2.5, "lifetime_ps": 150, "percent_of_heat": 2.0}, {"branch": 2, "at": "q = (1/5, 1/13, 1/5)", "equivalent_wavevectors": 8, "frequency_cm-1": 39, "speed_km_per_s": 3.0, "lifetime_ps": 29, "percent_of_heat": 2.0}, {"branch": 1, "at": "q = (0, 1/13, 1/5)", "equivalent_wavevectors": 4, "frequency_cm-1": 27, "speed_km_per_s": 2.7, "lifetime_ps": 63, "percent_of_heat": 1.9}, {"branch": 3, "at": "q = (0, 1/13, 1/5)", "equivalent_wavevectors": 4, "frequency_cm-1": 46, "speed_km_per_s": 4.4, "lifetime_ps": 22, "percent_of_heat": 1.8}], "heat_capacity_weighted_anharmonic_linewidth_percent_of_frequency": 2.0, "cubic_forces_at_classical_thermal_displacements_percent_of_harmonic": 17, "four_phonon_percent_of_heat_carrying_phonons_scattering": 6, "tunnelling_percent_of_conductivity": 7}, "structure": {"cell": {"a": 10.41, "b": 3.284, "c": 10.536}, "sites": [["Zn", "4c", 0.1307, 0.25, 0.0833], ["In", "4c", 0.1115, 0.25, 0.4178], ["In", "4c", 0.139, 0.25, 0.7852], ["O", "4c", 0.0244, 0.25, 0.6132], ["O", "4c", 0.2261, 0.25, 0.2425], ["O", "4c", 0.261, 0.25, 0.9615], ["O", "4c", 0.4591, 0.25, 0.3746]], "relaxed_in": "r²SCAN", "starting_structure": "a calculated one from the Alexandria database"}, "ground_state": {"method": "r²SCAN", "program": "dft", "energy_above_hull_meV_per_atom": 73, "magnetic_order": "none"}, "notes_on_the_results": {"notes": ["The conductivity would be 7% higher without four-phonon scattering, and 2% lower in the relaxation-time approximation.", "Our own correction for the longest sound waves, which phono3py's mesh samples poorly, gives 11% of the conductivity.", "The grains' walls are taken to scatter every phonon. The conductivity in grains includes 0.42 W/(m K) of tunnelling, which was calculated again with the walls' scattering added to the modes' widths. The values by axis within one grain include tunnelling.", "Tunnelling isn't calculated again for the mean values without four-phonon scattering and with one isotope of each element, but is held at 0.41 W/(m K).", "By the fitted force constants, the lowest optical mode at Γ is 45 cm⁻¹, moving the atoms mostly along b, with 56% of its kinetic energy on In (47% on In2), 30% on Zn and 14% on O; and the lowest mode of the waves that double the cell, at q = (0, 0, 1/2), is 24 cm⁻¹, moving the atoms mostly along b, with 63% of its kinetic energy on In (35% on In2 and 28% on In1), 20% on Zn and 17% on O. Under 40 cm⁻¹ the fit can be off by tens of cm⁻¹, and can hide a weak instability. A mode can be low because its atoms are heavy, so these shares needn't show which atom is held most loosely.", "A separate calculation of its harmonic spectrum, by frozen waves, found no imaginary mode at its own wavevectors.", "The remaining notes are on the crystal's structure and ground state.", "Another structure of this formula, one from the Materials Project in space group Fd-3m, lies 40 meV per atom below the crystal."]}, "run_times": {"this_property": ["Drawing of randomly displaced supercells: 2 s on 4 vCPUs (AMD EPYC).", "r²SCAN single point, 54 runs: from 12 s (84 atoms, 2×2×2 k-mesh) to 72 s (112 atoms, 24 k-points) on 16 vCPUs, summing to 28 min.", "r²SCAN DFPT permittivity and Born charges with their ground state (28 atoms, 90 k-points, further k-points of its own for the field's response): 1.8 min on 16 vCPUs (AMD EPYC).", "phono3py and FourPhonon, phonon Boltzmann transport with three-phonon scattering and randomly sampled four-phonon processes, after a fit of force constants to given forces (28 atoms, 325 three-phonon q-points): 6.2 min on 16 vCPUs (Intel Xeon).", "Together these used 9.7 vCPU-hours."]}}